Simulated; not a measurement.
{"formula": "Rh3Ga5", "space_group": "P-1", "property": "surface energy and work function", "of": {"face": "(0 0 1)", "termination": "Ga, with Rh at 0.31 Å beneath it as cut"}, "method": {"name": "r²SCAN on a slab", "program": "dft", "known_error": "In our r²SCAN tests, work functions were 0.2 eV too low on average and up to 0.7 (37 faces of 16 crystals), and five elements' mean surface energies within 21% of measurement; compounds' are untested."}, "notes": ["The surface stress is rough: in our test on one face of a metal, it went from 0.8 to 1.9 N/m with the mesh and the thickness.", "The cut breaks 24.7 Rh–Ga (2.46 to 2.56 Å), 21.6 Ga–Ga (2.55 to 3.27 Å) and 3.1 Rh–Rh (2.83 Å) bonds per nm², for the two new faces together.", "The slab is bare and stoichiometric. A learned potential (PET-OMat) chose its cut and starting positions, from which r²SCAN relaxed it. A reconstruction may have been missed, and no other thickness was tried."], "caution": "Some of these results are doubtful; see the notes after them.", "structure": {"cell": {"a": 4.967, "b": 6.655, "c": 7.898, "alpha": 100.95, "beta": 104.69, "gamma": 101.42}, "sites": [["Rh", "2i", 0.0452, 0.3042, 0.4224], ["Rh", "2i", 0.1355, 0.3271, 0.0499], ["Rh", "2i", 0.3486, 0.0136, 0.2244], ["Ga", "2i", 0.0503, 0.6402, 0.2727], ["Ga", "2i", 0.1809, 0.9737, 0.8726], ["Ga", "2i", 0.273, 0.0392, 0.5355], ["Ga", "2i", 0.4149, 0.6781, 0.0478], ["Ga", "2i", 0.4595, 0.5948, 0.6524]], "relaxed_in": "r²SCAN", "starting_structure": "a calculated one from the Materials Project", "slab": {"atoms": 32, "thickness_A": 14.8, "surface_cell": {"a": 4.97, "b": 6.66, "gamma": 101.4}}}, "values": {"surface_energy_J_per_m2": 1.56, "work_function_eV": 4.36, "tensile_surface_stress_averaged_over_directions_N_per_m": 2.5, "outer_atoms_move_out_from_slab_middle_A": {"Ga": -0.03}}, "ground_state": {"method": "r²SCAN", "program": "dft", "energy_above_hull_meV_per_atom": 0, "magnetic_order": "none"}, "notes_on_the_results": {"notes": ["Relaxing forms new Rh–Ga bonds of 2.55 Å in place of severed ones.", "It moves Rh atoms by up to 2.1 Å, so the values are of a face that has rearranged, and may no longer end as it was cut.", "Another cut of this face gives 1.45 J/m², as the mean of its two sides.", "Another cut of this face gives 1.47 J/m², as the mean of its two sides.", "The remaining notes are on the crystal's structure and ground state.", "Learned potentials relaxed some other structures of this formula and put them higher, and DFT didn't calculate them, so one may still be lower."]}, "run_times": {"this_property": ["The learned potential PET-OMat, first guess at the structure, which DFT may not use (16 atoms): 11 s on 4 vCPUs (AMD EPYC).", "The learned potential PET-OMat, screening and relaxations of candidate slabs, 4 runs (at most 112 atoms): from 59 s (1 face) to 4.4 min (14 faces) on 16 vCPUs (AMD EPYC), summing to 7.7 min.", "r²SCAN relaxation in a fixed cell, 5 runs (cell with vacuum): from 43 s (32 atoms, 40 k-points, 6 steps) to 3.5 min (64 atoms, 24 k-points, 5 steps) on 16 vCPUs (AMD EPYC), summing to 7.4 min.", "r²SCAN single point, 9 runs: from 45 s (16 atoms, 924 k-points) to 4.2 min (64 atoms, 54 k-points, cell with vacuum) on 16 vCPUs (AMD EPYC), summing to 14 min.", "Together these used 7.7 vCPU-hours.", "These runs were for 5 cuts of its faces together."]}}